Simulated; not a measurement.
{"material": "amorphous Ge₃₆Te₃₉S₂₅", "family": "selector and phase-change alloys", "design": {"base": "Te", "second": "Ge", "second_percent": 36, "third": "S", "third_percent": 25, "fourth": null, "fourth_percent": 0}, "nominal_atomic_percent": {"Ge": 36.0, "S": 25.0, "Te": 39.0}, "method": "One cell of this glass, which learned potentials quenched from the melt and DFT then relaxed. One cell's values scatter about the glass's. The melts were cooled under a load, which was chosen to bring six trial glasses near their measured densities. So fast a quench leaves more disorder than a real glass has, and the composition may really crystallise or unmix. VASP then calculated the cells in r²SCAN+rVV10 at one k-point, without spin. A cell counts as relaxed if no force is over 0.15 eV/Å. A learned potential proposes how the ions follow a strain or a field, and directions in which it slides are pinned. That can leave one cell's modulus a fifth too high. The moduli are Voigt's averages, an upper bound. Neighbours are counted within 0.4 Å of the sum of their covalent radii but not across four-membered rings, and their means are over the atoms. The mean bond length averages each kind of bond's median. The formation energy is from the elements' crystals and molecules, whose runs had their own cutoff and k-meshes, with no correction. The electrons' responses are plain r²SCAN's. The spectrum is of independent electrons on a finer mesh, with the empty bands raised by HSE06's shift. Tauc's line is fitted where α is 100,000 to 400,000 per cm. The index is at 1550 nm, from that spectrum alone. The index leaves out the defects' absorption, below the Tauc gap or under 0.25 eV in r²SCAN. A nearly gapless cell's index can be a fifth from the others'.", "check_against_measurements": {"summary": "Against measurements on chalcogenide films and glasses, this method's mean error, and its root-mean-square error in a change, were: density 3% low and 4% (32 cases, and 1 with no value); Young's modulus 14% low and 20% (32 cases); index 7% high and 11% (18 cases); dielectric constant κ 4% high and 24% (8 cases, and 2 with no value); Tauc gap 22% low and 29% (27 cases). Over amorphous materials of all sorts, they were 1% high and 2% for 50 bond lengths, and 1% high and 13% for 53 coordination numbers. Between like materials the Tauc gap did no better than predicting no change. There were too few cases to judge dielectric constant κ. No formation energy or thermal conductivity was compared.", "properties": {"density": {"bar": "met", "least_change_taken_as_resolved": "10%"}, "Young's modulus": {"bar": "missed, with an error in a change of 20%, against a bar of 13% and 44% for predicting no change", "least_change_taken_as_resolved": "22%"}, "refractive index": {"bar": "missed, with an error in a change of 11%, against a bar of 3.5% and 22% for predicting no change", "least_change_taken_as_resolved": "13%"}, "mean bond length": {"bar": "missed, with an error in a change of 2.7% among films, against a bar of 2% and 22% for predicting no change", "least_change_taken_as_resolved": "4%"}, "mean coordination number": {"bar": "missed, with an error in a change of 13% (15% among films), against a bar of 10% and 69% for predicting no change", "least_change_taken_as_resolved": "17%"}}, "failed": {"Tauc gap, between like materials": "an error in a change of 29%, against a bar of 9% and 24% for predicting no change"}}, "atoms_in_the_cell": {"Ge": 36, "S": 25, "Te": 39}, "density_g_per_cm3": 4.686, "youngs_modulus_gpa": 25.193, "mean_coordination": 2.74, "mean_bond_length_angstrom": 2.512, "formation_energy_ev_per_atom": -0.066, "static_dielectric_constant": 20.808, "refractive_index": 3.629, "tauc_gap_ev": 0.607, "bulk_modulus_gpa": 18.445, "shear_modulus_gpa": 9.9, "electronic_dielectric_constant": 11.964, "hse06_gap_between_levels_at_gamma_ev": 0.916, "failures": [], "structure_from_the_learned_potential": {"cubic_cell_side_angstrom": 14.365, "positions_angstrom": {"Ge": [[5.162, 14.109, 10.614], [1.358, 3.328, 2.658], [13.077, 4.965, 5.411], [9.901, 9.187, 8.984], [6.453, 3.895, 14.015], [9.495, 11.581, 9.581], [7.951, 10.24, 5.285], [5.007, 0.438, 7.136], [3.273, 12.384, 13.539], [4.696, 10.011, 4.261], [13.922, 2.385, 11.178], [5.384, 7.349, 12.421], [4.977, 1.721, 0.539], [11.672, 9.048, 0.333], [6.728, 5.315, 11.945], [6.796, 10.542, 11.589], [9.594, 1.394, 14.044], [10.948, 11.157, 3.975], [9.521, 4.193, 5.872], [2.018, 2.5, 6.003], [2.141, 6.273, 5.106], [0.706, 8.431, 0.568], [13.603, 10.206, 9.086], [12.464, 2.926, 4.16], [2.452, 13.942, 2.288], [3.502, 5.655, 0.793], [2.352, 10.973, 4.383], [12.898, 9.29, 12.38], [7.886, 13.772, 8.568], [13.388, 10.709, 5.515], [2.671, 2.044, 9.749], [13.881, 4.993, 2.16], [4.233, 10.371, 0.689], [6.79, 5.849, 8.678], [1.166, 0.419, 8.51], [10.108, 7.064, 3.353]], "S": [[9.296, 12.058, 5.184], [11.671, 9.33, 5.089], [1.777, 11.746, 2.32], [5.81, 5.504, 1.106], [4.33, 13.303, 8.694], [13.385, 9.233, 1.79], [2.891, 3.967, 4.25], [13.122, 11.724, 7.532], [11.227, 5.583, 6.492], [4.28, 13.703, 0.894], [11.941, 3.86, 2.167], [5.532, 4.582, 10.233], [12.415, 10.916, 10.883], [3.415, 6.486, 12.982], [5.933, 11.118, 5.778], [10.099, 13.545, 8.633], [7.166, 0.67, 10.265], [7.322, 11.626, 8.851], [5.3, 12.48, 12.18], [13.582, 6.485, 3.793], [0.783, 9.449, 4.965], [7.172, 0.194, 6.62], [12.812, 12.402, 4.175], [5.441, 11.109, 2.454], [3.978, 1.381, 11.5]], "Te": [[11.949, 3.615, 12.326], [10.275, 11.153, 1.35], [1.781, 9.909, 8.761], [0.671, 5.087, 7.101], [12.296, 7.971, 8.552], [10.26, 1.603, 11.538], [11.707, 0.758, 1.118], [4.285, 2.908, 7.748], [8.833, 3.645, 0.708], [7.655, 14.029, 0.133], [0.043, 5.981, 14.172], [5.733, 2.089, 3.138], [1.007, 9.876, 12.847], [1.157, 13.072, 10.6], [2.454, 2.747, 0.388], [10.196, 6.944, 0.518], [2.389, 7.413, 9.787], [9.158, 11.807, 12.16], [12.893, 6.969, 11.104], [6.438, 9.157, 14.031], [8.225, 9.039, 2.958], [3.705, 0.177, 4.794], [10.49, 1.817, 5.282], [8.383, 8.311, 7.066], [1.898, 12.792, 6.145], [13.225, 1.66, 8.818], [4.177, 6.896, 6.778], [9.222, 8.439, 11.428], [0.158, 0.244, 12.634], [2.94, 8.322, 1.9], [1.59, 4.021, 11.049], [8.156, 5.229, 3.941], [0.065, 1.295, 3.684], [4.912, 8.668, 10.21], [8.973, 5.776, 10.549], [5.578, 7.489, 4.434], [7.653, 0.089, 2.825], [12.277, 12.734, 14.354], [8.086, 3.558, 7.896]]}}, "structure_relaxed_by_dft": {"cubic_cell_side_angstrom": 14.38, "positions_angstrom": {"Ge": [[5.241, 14.068, 10.546], [1.309, 3.281, 2.884], [12.951, 4.923, 5.482], [9.932, 9.154, 8.915], [6.529, 4.089, 0.029], [9.503, 11.529, 9.472], [7.864, 10.244, 5.263], [5.063, 0.595, 7.069], [3.129, 12.327, 13.399], [4.576, 10.208, 4.206], [13.987, 2.185, 11.153], [5.521, 7.406, 12.457], [4.984, 1.808, 0.234], [11.594, 8.94, 0.3], [6.911, 5.362, 12.275], [6.757, 10.594, 11.562], [9.631, 1.542, 14.088], [10.884, 11.217, 3.986], [9.471, 4.103, 5.976], [2.118, 2.612, 6.166], [1.995, 6.239, 5.121], [0.661, 8.334, 0.552], [14.082, 10.641, 9.275], [12.399, 2.881, 4.231], [2.67, 14.001, 2.168], [3.718, 5.725, 0.864], [2.237, 11.18, 4.196], [12.771, 9.305, 12.307], [7.962, 13.797, 8.506], [13.342, 10.855, 5.547], [2.782, 2.036, 9.754], [13.928, 4.985, 2.269], [4.085, 10.349, 0.641], [7.184, 5.678, 9.022], [1.306, 0.483, 8.343], [9.969, 7.072, 3.549]], "S": [[9.183, 12.091, 5.131], [11.642, 9.42, 5.124], [1.601, 11.893, 2.118], [6.005, 5.958, 1.246], [4.433, 13.39, 8.589], [13.336, 9.197, 1.725], [2.963, 4.011, 4.304], [13.197, 11.868, 7.54], [11.157, 5.486, 6.659], [4.256, 13.613, 0.57], [12.055, 3.755, 2.173], [5.832, 4.46, 10.537], [12.418, 11.027, 10.892], [3.553, 6.503, 13.043], [5.867, 11.229, 5.729], [10.173, 13.498, 8.581], [7.254, 0.618, 10.277], [7.334, 11.667, 8.725], [5.254, 12.442, 12.106], [13.451, 6.482, 3.876], [0.699, 9.636, 4.817], [7.259, 0.284, 6.591], [12.706, 12.511, 4.174], [5.312, 11.219, 2.366], [4.032, 1.27, 11.497]], "Te": [[12.133, 3.581, 12.293], [10.214, 11.154, 1.39], [1.775, 9.06, 8.047], [0.6, 4.973, 7.123], [12.407, 8.288, 8.463], [10.107, 1.903, 11.541], [11.813, 0.74, 1.006], [4.433, 3.092, 7.914], [8.91, 3.62, 1.124], [7.589, 14.268, 14.281], [0.024, 5.883, 14.253], [5.698, 2.079, 2.922], [0.912, 9.769, 12.828], [1.317, 12.905, 10.283], [2.044, 2.056, 0.706], [10.135, 6.814, 0.651], [2.505, 7.268, 9.949], [9.183, 11.781, 12.059], [12.854, 7.064, 10.859], [6.435, 9.335, 14.002], [8.146, 9.032, 2.926], [3.794, 0.254, 4.689], [10.382, 1.743, 5.222], [8.217, 8.338, 7.113], [1.896, 12.933, 6.046], [13.34, 1.603, 8.728], [3.953, 7.118, 6.824], [9.309, 8.529, 11.442], [0.191, 14.27, 12.406], [2.856, 8.24, 1.996], [1.626, 3.833, 11.231], [8.024, 5.258, 4.186], [0.083, 1.33, 4.199], [4.933, 8.724, 10.259], [9.216, 5.741, 10.983], [5.32, 7.669, 4.383], [7.518, 14.373, 2.636], [12.268, 12.62, 0.071], [8.282, 3.386, 8.117]]}}, "run_times": ["melt and quench on a learned NEP in LAMMPS, and an anneal on PET-MAD-S 1.6, 6 runs (100 atoms): 793 to 1,408 s each on 4 vCPUs (AMD EPYC).", "r²SCAN+rVV10 relaxation in VASP, 6 runs (100 atoms): 417 to 1,208 s each on 16 vCPUs (AMD EPYC, Intel Xeon).", "r²SCAN response to a field in VASP, 4 runs (100 atoms): 1,282 to 2,529 s each on 16 vCPUs (AMD EPYC, Intel Xeon).", "r²SCAN+rVV10 force constants in VASP, 4 runs (100 atoms): 491 to 1,435 s each on 16 vCPUs (AMD EPYC, Intel Xeon).", "r²SCAN+rVV10 elastic constants in VASP, 6 runs (100 atoms): 527 to 1,239 s each on 16 vCPUs (AMD EPYC, Intel Xeon).", "HSE06 levels in VASP, 4 runs (100 atoms): 141 to 199 s each on 16 vCPUs (AMD EPYC, Intel Xeon).", "r²SCAN optical spectrum in VASP, 4 runs (100 atoms): 465 to 696 s each on 16 vCPUs (AMD EPYC, Intel Xeon)."]}